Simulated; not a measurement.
{"formula": "KCuInCl6", "space_group": "C2", "property": "relaxed structure and formation energy", "method": {"name": "r²SCAN+rVV10", "program": "dft"}, "notes": ["A learned potential took the relaxation's first steps, and DFT finished it. No distortion of lower symmetry was looked for, except any that an order of spins or orbitals brings, so the crystal may be unstable against one.", "The hull is built from a list of measured and predicted phases of these elements, in the same method. Most of those were relaxed by a learned potential and then loosely by DFT, which in a few left the potential's cell as it was.", "In our tests the cohesive energies of 22 transition metals missed by 0.4 eV per atom on average, and a compound carries its elements' errors in proportion.", "A label such as Cl1 counts that element's sites, in the structure's order.", "The formation energy is relative to bcc K, fcc Cu, fcc In and Cl₂ molecules.", "Our list of phases has no other structure of this formula, so none was compared.", "Without a U, the gap in r²SCAN+rVV10 of a compound with moments on an open d shell can be several times too narrow.", "r²SCAN+rVV10 can choose the wrong magnetic order, or give one to a crystal that really has none."], "caution": "Some of these results are doubtful; see the notes after them.", "structure": {"cell": {"a": 6.735, "b": 10.647, "c": 6.743, "beta": 94.92}, "sites": [["K", "2a", 0, 0, 0], ["Cu", "2b", 0, 0.6866, 0.5], ["In", "2b", 0, 0.3421, 0.5], ["Cl", "4c", 0.1242, 0.531, 0.7116], ["Cl", "4c", 0.182, 0.2038, 0.7417], ["Cl", "4c", 0.1812, 0.836, 0.6859]], "relaxed_in": "r²SCAN+rVV10", "before_relaxation": {"source": "a calculated one from the Alexandria database", "space_group": "C2", "cell": {"a": 6.983, "b": 10.782, "c": 6.986, "beta": 95.74}, "sites": [["K", "2a", 0, 0, 0], ["Cu", "2b", 0, 0.6878, 0.5], ["In", "2b", 0, 0.3421, 0.5], ["Cl", "4c", 0.1163, 0.533, 0.7082], ["Cl", "4c", 0.174, 0.208, 0.7427], ["Cl", "4c", 0.1823, 0.8359, 0.6757]]}}, "values": {"formation_energy_eV_per_atom": -1.424, "energy_above_hull_meV_per_atom": 24, "cohesive_energy_eV_per_atom": 3.15, "band_gap_eV": 1.07, "gap_is_direct": false, "least_direct_gap_eV": 1.1, "density_g_per_cm3": 2.97, "volume_Å3_per_atom": 26.76, "magnetic_order": "ferromagnetic", "kind_of_order_is_decided_in_this_method": false, "net_moment_μB_per_formula_unit": 1.0, "dimensions_of_bonding": 3, "is_polar": true, "nearest_neighbours_Å": {"Cu–Cl": 2.3, "In–Cl": 2.45, "K–Cl": 3.07}, "neighbours": {"K": "6 Cl (2 at 3.07, 2 at 3.08 and 2 at 3.10 Å) [KCl₆ octahedron, angles 79 to 111°]", "Cu": "6 Cl (2 at 2.30, 2 at 2.31 and 2 at 2.81 Å) [CuCl₆ octahedron, uneven bonds, angles 83 to 99°]", "In": "6 Cl (2 at 2.45, 2 at 2.56 and 2 at 2.58 Å) [InCl₆ octahedron, angles 77 to 106°]", "Cl1": "1 Cu at 2.30 Å, 1 In at 2.56 Å (Cu–Cl–In 98°) and 1 K at 3.07 Å", "Cl2": "1 In at 2.45 Å, 1 Cu at 2.81 Å and 1 K at 3.10 Å", "Cl3": "1 Cu at 2.31 Å, 1 In at 2.58 Å (Cu–Cl–In 100°) and 1 K at 3.08 Å"}, "shortest_distances_of_other_pairs_Å": {"Cu–In": 3.67}, "lowest_mixture_of_other_formulas": [{"formula": "K3InCl6", "space_group": "P2_1/c", "share_of_atoms": 0.37, "formation_energy_eV_per_atom": -2.017, "structure_is_from": "the Materials Project"}, {"formula": "CuCl2", "space_group": "C2/m", "share_of_atoms": 0.333, "formation_energy_eV_per_atom": -0.804, "structure_is_from": "the Materials Project"}, {"formula": "InCl3", "space_group": "C2/m", "share_of_atoms": 0.296, "formation_energy_eV_per_atom": -1.461, "structure_is_by_analogy": true}], "energy_above_that_mixture_meV_per_atom": 24}, "notes_on_the_results": {"notes": ["Another state ties with parallel spins, which are shown by convention.", "The lowest orders that were compared lie within 1 meV per magnetic atom of each other, so in this method the crystal would order only below about 10 K, if at all, unless other pairs of spins couple more strongly.", "Through its 6 Cl, Cu shares edges with 3 In. Through its 6 Cl, In shares edges with 3 Cu. That count leaves out K.", "The magnetic order is undecided, since the lowest states are too close to rank with confidence.", "The gap depends on the order: in r²SCAN+rVV10 and on the same k-points, another state, with opposed spins and no net moment, has a gap that is 0.07 eV wider.", "The band gap is indirect, from the zone-boundary point k = (0, 0, 0.5) to the zone-boundary point k = (0, 1, 0.5). Both edges of the gap belong to the minority spin. The least direct gap within one spin lies at a point near k = (0, 0.72, 0.5). Here k is in the reciprocal axes of the conventional cell."], "on_the_method": {"known_error": "On compounds with a large volume per atom in our tests, it missed measured formation enthalpies by 0.06 eV per atom and volumes by 1.7% on average. Its competing phases and elements may have used any of our builds. Put on one zero, their energies agreed within 0.13 meV per atom in nine of ten, but about one magnetic run in fifty ended in another state."}}, "run_times": {"relaxation_and_ground_state": ["The learned potential PET-MAD, first guess at the structure, which DFT may not use (9 atoms): 12 s on 4 vCPUs (Intel Xeon).", "r²SCAN+rVV10 single point, 6 runs (9 atoms): from 13 s (45 k-points, light settings) to 28 s (45 k-points, spin-polarised) on 4 vCPUs (Intel Xeon), summing to 2.2 min.", "r²SCAN+rVV10 single point, 8 runs (spin-polarised): from 6 s (18 atoms, 24 k-points, light settings) to 27 s (18 atoms, 96 k-points) on 16 vCPUs, summing to 2.0 min.", "r²SCAN+rVV10 relaxation (9 atoms, 45 k-points, spin-polarised, 6 steps): 14 s on 16 vCPUs (Intel Xeon).", "r²SCAN+rVV10 single point with band energies, 2 runs (9 atoms, 192 k-points, spin-polarised): 26 s (bands at 88 k-points) and 26 s (bands at 29 k-points) on 16 vCPUs (Intel Xeon).", "Together these used 59 vCPU-minutes."]}}